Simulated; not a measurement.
{"formula": "PdVS2", "space_group": "R-3m", "property": "altermagnetism and spin splitting", "method": {"name": "r²SCAN", "program": "dft", "known_error": "Its classing of a given order agreed with a second analysis for all 137 antiferromagnets in our tests, so it is as sure as the calculated order and structure."}, "notes": ["The remaining notes are on the crystal's structure and ground state.", "A non-collinear magnetic order, of which none was calculated, may be lower.", "Without a U, r²SCAN can turn an insulating sulfide or selenide with moments into a metal, as r²SCAN did GaV₄S₈ in our tests, though most such metals had no gap in HSE06 either.", "r²SCAN can give a metal moments that are too large, or that the real one lacks, and can choose the wrong order."], "caution": "The crystal's structure or ground state is in some doubt; see the notes after the results.", "structure": {"cell": {"a": 3.187, "c": 22.424}, "sites": [["Pd", "3a", 0, 0, 0], ["V", "3b", 0, 0, 0.5], ["S", "6c", 0, 0, 0.1019]], "relaxed_in": "r²SCAN", "starting_structure": "a calculated one from the Alexandria database"}, "values": {"is_altermagnet": false, "largest_spin_moment_within_a_sphere_μB": 0.91}, "ground_state": {"method": "r²SCAN", "program": "dft", "energy_above_hull_meV_per_atom": 137, "magnetic_order": "antiferromagnetic"}, "notes_on_the_results": {"notes": ["In the calculated order, spins are opposed in 2/3 of the V–V pairs at 3.19 Å. The real crystal's pattern can be another.", "It isn't an altermagnet, since a translation takes one spin's atoms to the other's, which makes the two spins' bands the same at every k-point. None of the orders that were searched is one.", "The remaining notes are on the crystal's structure and ground state.", "Another structure of this formula, one from OQMD in space group P6_3/mmc, lies 45 meV per atom below the crystal.", "In its magnetic order, a distortion strains the crystal by up to 0.4%, which is averaged out in the structure that is given."]}}